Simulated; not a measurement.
{"formula": "Sc12IrIn3", "space_group": "P4/mmm", "property": "plasma frequency and Fermi velocity", "method": {"name": "r²SCAN", "program": "The DFT code and BoltzTraP2 26.3.1", "known_error": "In our tests on 28 metals, its plasma frequencies missed the measured ones by 13% in the median and were mostly too high, most of all in the magnets Fe and FeSn, at 1.7 and 2.6 times the measured."}, "notes": ["BoltzTraP2 interpolated the bands from 396 irreducible k-points. The sums over the Fermi surface are at 300 K, without spin–orbit coupling. The plasma frequency is Drude's, unscreened. All electrons are taken to have one mean free path λ, which isn't calculated. Correlations that make electrons heavier are left out.", "These are the figures of the magnetic order that is given, and can change much with that order.", "The remaining notes are on the crystal's structure and ground state.", "r²SCAN can give a metal moments that are too large, or that the real one lacks, and can choose the wrong order."], "caution": "The crystal's structure or ground state is in some doubt; see the notes after the results.", "values": {"plasma_frequency_eV": 1.82, "rms_fermi_velocity_1e5_m_per_s": 1.93, "resistivity_times_mean_free_path_1e-16_ohm_m2": 31.6, "lowest_plasma_frequency_eV": 1.56, "highest_plasma_frequency_eV": 1.94, "resistivity_times_mean_free_path_along_best_axis_1e-16_ohm_m2": 27.5, "resistivity_times_mean_free_path_along_worst_axis_1e-16_ohm_m2": 45.0, "spin_polarisation_of_current_percent": 11}, "structure": {"cell": {"a": 4.533, "c": 17.357}, "sites": [["Sc", "1a", 0, 0, 0], ["Sc", "1b", 0, 0, 0.5], ["Sc", "2g", 0, 0, 0.2401], ["Sc", "4i", 0, 0.5, 0.1056], ["Sc", "4i", 0, 0.5, 0.3695], ["Ir", "1c", 0.5, 0.5, 0], ["In", "1d", 0.5, 0.5, 0.5], ["In", "2h", 0.5, 0.5, 0.2409]], "relaxed_in": "r²SCAN", "starting_structure": "a calculated one from the Alexandria database"}, "ground_state": {"method": "r²SCAN", "program": "dft", "energy_above_hull_meV_per_atom": 77, "magnetic_order": "ferrimagnetic", "kind_of_order_is_decided_in_this_method": false}, "notes_on_the_results": {"notes": ["The plasma frequency is 1.94 eV in the ab plane and 1.56 along c, with a root mean square of 1.82.", "The resistivity times λ is 27.5 × 10⁻¹⁶ Ω m² in the ab plane and 45.0 along c, with a harmonic mean of 31.6.", "The mean plasma frequency is 1.36 eV for the majority spin and 1.22 eV for the minority spin, which add in squares. In these sums the two spins have 0.53 and 0.23 states per eV and atom, with root-mean-square velocities of 1.72 and 2.33 × 10⁵ m/s. With one relaxation time, the current's spin polarisation is 11%, in favour of the majority spin.", "The remaining notes are on the crystal's structure and ground state.", "The magnetic order is undecided, since the lowest states are too close to rank with confidence."]}, "run_times": {"this_property": ["r²SCAN single point with band energies, 7 runs (16 atoms, 256 k-points, spin-polarised): from 38 s (bands at 72 k-points) to 2.3 min (bands at 320 k-points) on 16 vCPUs, summing to 8.1 min.", "BoltzTraP2, band interpolation and Boltzmann transport, 4 runs (16 atoms, 24 bands): from 4 s (168 irreducible k-points) to 6 s (396 irreducible k-points) on 4 vCPUs (Intel Xeon), summing to 20 s.", "Together these used 2.2 vCPU-hours."]}}